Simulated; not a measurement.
{"formula": "CuCr2Te4", "space_group": "Fd-3m", "property": "relaxed structure and formation energy", "method": {"name": "r²SCAN+rVV10", "program": "dft", "known_error": "On compounds with a large volume per atom in our tests, it missed measured formation enthalpies by 0.06 eV per atom and volumes by 1.7% on average. Its competing phases and elements may have used any of our builds. Put on one zero, their energies agreed within 0.13 meV per atom in nine of ten, but about one magnetic run in fifty ended in another state."}, "notes": ["A learned potential took the relaxation's first steps, and DFT finished it. No distortion of lower symmetry was looked for, except any that an order of spins or orbitals brings, so the crystal may be unstable against one.", "The values with spin–orbit coupling rest on a further run, with no atom moved and the spins started along c. All the others leave it out.", "The hull is built from a list of measured and predicted phases of these elements, in the same method. Most of those were relaxed by a learned potential and then loosely by DFT, which in a few left the potential's cell as it was.", "In our tests the cohesive energies of 22 transition metals missed by 0.4 eV per atom on average, and a compound carries its elements' errors in proportion.", "The states at the Fermi level are averaged over about 0.1 eV.", "The formation energy is relative to fcc Cu, antiferromagnetic bcc Cr and trigonal Te.", "Our list of phases has no other structure of this formula, so none was compared.", "r²SCAN+rVV10 can give a metal moments that are too large, or that the real one lacks, and can choose the wrong order."], "values": {"formation_energy_eV_per_atom": -0.391, "energy_above_hull_meV_per_atom": 0, "cohesive_energy_eV_per_atom": 3.48, "band_gap_eV": 0.0, "states_at_fermi_level_per_eV_per_atom": 0.33, "unenhanced_sommerfeld_coefficient_mJ_per_K2_per_mol_of_atoms": 0.78, "density_g_per_cm3": 6.51, "volume_Å3_per_atom": 24.69, "magnetic_order": "ferromagnetic", "kind_of_order_is_decided_in_this_method": true, "net_moment_μB_per_formula_unit": 5.46, "formation_energy_with_spin_orbit_eV_per_atom": -0.39, "band_gap_with_spin_orbit_eV": 0.0, "states_at_fermi_level_with_spin_orbit_per_eV_per_atom": 0.29, "dimensions_of_bonding": 3, "is_polar": false, "nearest_neighbours_Å": {"Cu–Te": 2.53, "Cr–Te": 2.72}, "neighbours": {"Cu": "4 Te at 2.53 Å [CuTe₄ tetrahedron]", "Cr": "6 Te at 2.72 Å [CrTe₆ octahedron]", "Te": "1 Cu at 2.53 Å and 3 Cr at 2.72 Å"}, "shortest_distances_of_other_pairs_Å": {"Cr–Cr": 3.94}, "lowest_mixture_of_other_formulas": [{"formula": "Cu3Cr4Te8", "space_group": "Imm2", "share_of_atoms": 0.714, "formation_energy_eV_per_atom": -0.35, "structure_is_from": "the Materials Project"}, {"formula": "Cr5Te8", "space_group": "C2/m", "share_of_atoms": 0.248, "formation_energy_eV_per_atom": -0.442, "structure_is_from": "the Materials Project"}, {"formula": "Te", "share_of_atoms": 0.038}], "energy_above_that_mixture_meV_per_atom": -32}, "measured": ["The measured magnetic order of its Cr atoms is ferromagnetic (quoted by Röseler et al., Journal of Materials Chemistry C, 2026).", "The measured net moment is about 5 μB per formula unit (quoted by Kimura et al., Physical Review B, 2001).", "The measured Curie temperature of its Cr atoms is 327 K, by magnetisation measurements, on a powder (Röseler et al., Journal of Materials Chemistry C, 2026).", "The measured Weiss temperature is 357 K, fitted from 450 to 650 K, from the magnetic susceptibility, on a powder (Suzuyama et al., Journal of Solid State Chemistry, 2006).", "A real order can be non-collinear, or repeat over a longer distance than any of the few arrangements that are calculated.", "A measured moment includes the orbital part, which a calculation without spin–orbit coupling leaves out.", "Measured: density 6.67 g/cm³ (spinel).", "Measured: saturation moment per atom 0.704 μB (normal spinel)."], "structure": {"origin_choice": 2, "cell": {"a": 11.141}, "sites": [["Cu", "8a", 0.125, 0.125, 0.125], ["Cr", "16d", 0.5, 0.5, 0.5], ["Te", "32e", 0.2562, 0.2562, 0.2562]], "relaxed_in": "r²SCAN+rVV10", "before_relaxation": {"source": "a calculated one from the Materials Project", "space_group": "Fd-3m", "origin_choice": 2, "cell": {"a": 11.199}, "sites": [["Cu", "8a", 0.125, 0.125, 0.125], ["Cr", "16d", 0.5, 0.5, 0.5], ["Te", "32e", 0.2563, 0.2563, 0.2563]]}}, "notes_on_the_results": {"notes": ["Through its 4 Te, Cu shares corners with 12 Cr. Through its 6 Te, Cr shares edges with 6 Cr, and corners with 6 Cu.", "The relaxed crystal is itself among the listed phases, one from the Materials Project, and the Materials Project or the COD lists a sample in its space group."]}, "run_times": {"relaxation_and_ground_state": ["r²SCAN+rVV10 single point, 3 runs (14 atoms, spin-polarised): from 9 s (3×3×3 k-mesh) to 11 s (128 k-points, light settings) on 4 vCPUs (AMD EPYC), summing to 31 s.", "r²SCAN+rVV10 single point, 7 runs (spin-polarised): from 10 s (14 atoms, 5×5×5 k-mesh, light settings) to 66 s (28 atoms, 256 k-points) on 16 vCPUs (AMD EPYC), summing to 3.1 min.", "r²SCAN+rVV10 relaxation, 2 runs (spin-polarised): 13 s (14 atoms, 5×5×5 k-mesh, 5 steps) and 28 s (28 atoms, 64 k-points, 4 steps) on 16 vCPUs (AMD EPYC).", "r²SCAN+rVV10 single point with band energies (14 atoms, 8×8×8 k-mesh, bands at 47 k-points, spin-polarised): 20 s on 16 vCPUs (AMD EPYC).", "r²SCAN+rVV10 single point with density of states (14 atoms, 4×4×4 k-mesh, 8×8×8 k-mesh for the density of states, spin-polarised): 9 s on 16 vCPUs (AMD EPYC).", "r²SCAN+rVV10+SOC single point with density of states (14 atoms, 4×4×4 k-mesh, 8×8×8 k-mesh for the density of states): 4.4 min on 16 vCPUs (AMD EPYC).", "Together these used 2.4 vCPU-hours."]}}